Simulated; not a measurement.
{"formula": "Ba3LaIr2O9", "space_group": "C2/c", "property": "magnetic ground state among collinear orders", "method": {"name": "r²SCAN", "program": "dft", "known_error": "On oxides and halides that come out as metals without a U in our tests, it told rightly whether a magnet has a net moment or is an antiferromagnet in 25 of 44, and gave moments to 32 of 38 that have no magnetic order. Its competing phases and elements may have used one too. Put on one zero, their energies agreed within 0.13 meV per atom in nine of ten, but about one magnetic run in fifty ended in another state."}, "notes": ["The moments are spins alone, and a site's is that within a sphere whose radius is about 0.4 of its atom's shortest bond.", "A label such as O1 counts that element's sites, in the structure's order.", "The values with spin–orbit coupling rest on a further run, with no atom moved and the spins started along c. All the others leave it out.", "Without a U, r²SCAN can turn an insulating oxide or halide with moments into a metal.", "r²SCAN can give a metal moments that are too large, or that the real one lacks, and can choose the wrong order."], "caution": "Some of these results are doubtful; see the notes after them.", "values": {"magnetic_order": "ferromagnetic", "kind_of_order_is_decided_in_this_method": false, "net_moment_μB_per_formula_unit": 0.98, "magnetisation_T": 0.049, "site_moments_μB": {"Ir": 0.18, "O1": 0.08, "O2": 0.04, "O3": 0.04, "O4": 0.06, "O5": 0.03}, "spin_polarisation_at_fermi_level_percent": -69, "with_spin_orbit": {"sizes_of_spin_moments_μB": {"Ir": 0.16}, "net_spin_moment_μB_per_formula_unit": 0.86}, "without_it_on_the_same_k_points": {"sizes_of_spin_moments_μB": {"Ir": 0.18}, "net_spin_moment_μB_per_formula_unit": 0.98}, "list_of_orders": [{"order": "parallel spins", "energy_meV_per_magnetic_atom": 0}, {"order": "spins opposed in all of the Ir–Ir pairs at 6.09 Å", "energy_meV_per_magnetic_atom": 1.9}, {"order": "no moments", "energy_meV_per_magnetic_atom": 9.0}]}, "structure": {"cell": {"a": 5.97, "b": 10.305, "c": 15.022, "beta": 91.07}, "sites": [["Ba", "4e", 0, 0.0017, 0.25], ["Ba", "8f", 0.0047, 0.3338, 0.6022], ["La", "4a", 0, 0, 0], ["Ir", "8f", 0.0103, 0.3336, 0.1678], ["O", "4e", 0, 0.4923, 0.25], ["O", "8f", 0.0207, 0.1779, 0.0951], ["O", "8f", 0.2083, 0.4082, 0.415], ["O", "8f", 0.2386, 0.2569, 0.2564], ["O", "8f", 0.252, 0.4093, 0.1]], "relaxed_in": "r²SCAN", "starting_structure": "a calculated one from the Materials Project"}, "ground_state": {"method": "r²SCAN", "program": "dft", "energy_above_hull_meV_per_atom": 0}, "notes_on_the_results": {"notes": ["By their coarse meshes of k-points, the list's energies can be several meV off.", "The polarisation is averaged over about 0.1 eV, and is negative since it favours the minority spin.", "The magnetic order is undecided, since the lowest states are too close to rank with confidence. One of them has opposed spins and no net moment, and the values are for another.", "This is the lowest state found from ten collinear starts. The list's distances and energies, per Ir, are from rougher runs with fewer k-points, on the structure relaxed from parallel spins. With the full k-points, and relaxed only where that promised a gain, the best other state lies 2.1 meV per Ir higher.", "The majority spin has a gap of 0.44 eV, with the Fermi level within 0.05 eV of its lower edge."]}}